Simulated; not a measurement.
{"formula": "AgAsOSe", "space_group": "P2_1", "property": "effective masses", "method": {"name": "r²SCAN without spin–orbit coupling or phonons, as the bare bands' conductivity masses, averaged over each edge's carriers at 300 K", "program": "The DFT code and BoltzTraP2 26.3.1", "known_error": "In our tests against HSE06 with spin–orbit coupling, r²SCAN's mean masses were 8% off for the electrons of 12 semiconductors and 13% off for the holes of nine, which were mostly too light."}, "notes": ["A carrier's mass is the harmonic mean over directions.", "The distance to the next band is the least at one k-point, among the states within 0.1 eV of the edge.", "Coordinates of k are in the reciprocal axes of the conventional cell.", "The remaining notes are on the crystal's structure and ground state.", "r²SCAN puts Cu's and Ag's filled d levels too high, so such a compound's gap is typically 0.6 to 1.1 eV too narrow, and can close."], "caution": "The crystal's structure or ground state is in some doubt; see the notes after the results.", "structure": {"cell": {"a": 7.01, "b": 4.649, "c": 10.402, "beta": 85.66}, "sites": [["Ag", "2a", 0.0562, 0, 0.1519], ["Ag", "2a", 0.3672, 0.7095, 0.9792], ["As", "2a", 0.1462, 0.3317, 0.4536], ["As", "2a", 0.3756, 0.0815, 0.6857], ["O", "2a", 0.0808, 0.9606, 0.4734], ["O", "2a", 0.2772, 0.3701, 0.5947], ["Se", "2a", 0.1096, 0.9991, 0.8473], ["Se", "2a", 0.4339, 0.9205, 0.1997]], "relaxed_in": "r²SCAN", "starting_structure": "a calculated one from the Open Quantum Materials Database"}, "values": {"electron_mass_mₑ": 0.76, "electron_masses_by_direction_mₑ": {"at 21° from a": 0.56, "along b": 0.65, "at 10° from [10−1]": 1.6}, "electron_density_of_states_mass_mₑ": 0.73, "effective_density_of_conduction_states_at_300_K_per_cm3": 1.6e+19, "conduction_bottom_at": "zone-boundary point k = (0, 0, 0.5)", "distance_to_the_next_conduction_band_eV": 0.05, "hole_mass_mₑ": 1.4, "hole_masses_by_direction_mₑ": {"along b": 0.71, "at 7° from a": 1.4, "at 7° from the normal to the ab plane": 9.4}, "hole_density_of_states_mass_mₑ": 2.0, "effective_density_of_valence_states_at_300_K_per_cm3": 7.3e+19, "valence_top_at": "zone-boundary point k = (0, 0, 0.5)", "distance_to_the_next_valence_band_eV": 0.02}, "ground_state": {"method": "r²SCAN", "program": "dft", "energy_above_hull_meV_per_atom": 60, "magnetic_order": "none"}, "notes_on_the_results": {"notes": ["The remaining notes are on the crystal's structure and ground state.", "The crystal's relaxation moved far from the starting structure."]}, "run_times": {"this_property": ["r²SCAN single point with band energies, 6 runs (16 atoms, 32 k-points): from 18 s (bands at 52 k-points) to 57 s (bands at 265 k-points) on 16 vCPUs (AMD EPYC), summing to 4.3 min.", "r²SCAN single point with band energies (16 atoms, 32 k-points, bands at 1 k-point): 19 s on 4 vCPUs (AMD EPYC).", "BoltzTraP2, band interpolation and Boltzmann transport (16 atoms, 5 bands, 778 irreducible k-points): 23 s on 4 vCPUs (AMD EPYC).", "Together these used 71 vCPU-minutes."]}}